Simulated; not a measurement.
{"formula": "RbBe2(BO3)F2", "space_group": "R32", "property": "dielectric response", "method": {"name": "r²SCAN perturbation theory, at 0 K", "program": "dft", "known_error": "In our tests against measurements, in r²SCAN, electronic permittivities of main-group and closed-shell compounds were typically 4% too high (65 crystals), and static ones under 20 were 4% off (85, mostly measured at room temperature)."}, "notes": ["The indices and the reflectance, at normal incidence, hold well below the gap and above the vibrations, and the polarisability is by Clausius and Mossotti's relation. A single permittivity is a mean over directions, and the single index and the reflectance follow from the mean electronic permittivity. The principal indices are listed lowest first, and the birefringence is their spread.", "Tensors have x along a and y in the plane of a and b, and a Born tensor is that of the atom at its site's listed position, with a row for each direction of the field.", "The listed frequencies are harmonic, at Γ and transverse, with each degenerate set given once. Stability away from Γ wasn't calculated.", "The static permittivity is for a cell that keeps its shape, so it leaves out any part from a piezoelectric strain.", "The remaining notes are on the crystal's structure and ground state.", "The gap in r²SCAN is typically 20 to 30% too narrow, by our tests."], "values": {"static_permittivity": 4.84, "electronic_permittivity": 2.16, "ionic_permittivity": 2.67, "refractive_index": 1.47, "principal_refractive_indices": [1.422, 1.494, 1.494], "birefringence": 0.071, "reflectance_below_the_gap": 0.036, "electronic_polarisability_Å3_per_formula_unit": 7.49, "static_permittivity_tensor": [[4.83, 0, 0], [0, 4.83, 0], [0, 0, 4.84]], "electronic_permittivity_tensor": [[2.23, 0, 0], [0, 2.23, 0], [0, 0, 2.02]], "born_charges_e": [{"site": "Rb", "mean": 1.23}, {"site": "Be", "mean": 1.81, "tensor": [[1.91, 0.14, 0], [-0.14, 1.91, 0], [0, 0, 1.62]]}, {"site": "B", "mean": 2.02, "tensor": [[2.72, 0, 0], [0, 2.72, 0], [0, 0, 0.62]]}, {"site": "O", "mean": -1.59, "tensor": [[-2.33, 0, 0], [0, -1.62, -0.19], [0, -0.19, -0.83]]}, {"site": "F", "mean": -1.05, "tensor": [[-0.93, -0.03, 0], [0.03, -0.93, 0], [0, 0, -1.31]]}], "infrared_active_frequencies_cm-1": [76, 90, 137, 218, 354, 404, 593, 656, 727, 745, 792, 860, 1305], "permittivity_that_each_adds": [0.24, 0.76, 0.45, 0.11, 0.12, 0.0, 0.0, 0.02, 0.0, 0.55, 0.07, 0.18, 0.18], "other_optical_frequencies_cm-1": [347, 884, 990], "highest_polar_longitudinal_frequency_cm-1": 1397}, "measured": ["The measured birefringence is 0.078, for light of 400 nm (quoted by Kang and Lin, Light: Science & Applications, 2022).", "Measured: size of the birefringence 0.073 (at 694.3 nm).", "Measured: size of the birefringence 0.078 (at 400 nm).", "Measured: size of the birefringence 0.0751 (single crystal, at 546 nm)."], "structure": {"cell": {"a": 4.442, "c": 19.744}, "sites": [["Rb", "3a", 0, 0, 0], ["Be", "6c", 0, 0, 0.1952], ["B", "3b", 0, 0, 0.5], ["O", "9e", 0.3087, 0, 0.5], ["F", "6c", 0, 0, 0.2725]], "relaxed_in": "r²SCAN", "starting_structure": "a measured one from the Crystallography Open Database"}, "ground_state": {"method": "r²SCAN", "program": "dft", "energy_above_hull_meV_per_atom": 0, "magnetic_order": "none"}, "notes_on_the_results": {"notes": ["Of the 2.67 that the ions add to the mean permittivity, 0.76 comes from the vibration at 90 cm⁻¹ (kinetic energy 57% Rb, 22% O and 11% F), 0.55 from that at 745 cm⁻¹ (82% Be and 17% O) and 0.45 from that at 137 cm⁻¹ (59% F, 20% Rb and 20% O). The lowest vibration that adds 0.1 or more is at 76 cm⁻¹ (44% O and 36% Rb), and adds 0.24. The polar vibrations' mean frequency, weighted by what each adds and taken over inverse squares, is 127 cm⁻¹.", "The lowest optical vibration's kinetic energy is 44% O and 36% Rb, and the highest one's 74% B and 25% O."]}, "run_times": {"this_property": ["r²SCAN DFPT Γ-point phonons, permittivity and Born charges with their ground state (9 atoms, 108 k-points, further k-points of its own for the field's response): 15 s on 16 vCPUs (AMD EPYC)."]}}